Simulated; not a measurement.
{"formula": "BaGa2Si2O8", "space_group": "C2/c", "property": "band gap under pressure", "method": {"name": "r²SCAN, from cells of slightly less and more volume with the shape and atoms relaxed, at 0 K", "program": "dft", "known_error": "In our tests of r²SCAN on nine mostly stiff crystals without moments, the gap's dE/d ln V was on average 1.0 eV from the measured one and its dE/dP 7 meV per GPa, though a soft crystal's error per GPa can be many times that."}, "notes": ["The remaining notes are on the crystal's structure and ground state.", "A real form can lie above another if it is made at high pressure or temperature. DFT can also misrank two forms, as r²SCAN puts rutile above anatase, and hcp Co above bcc.", "The gap in r²SCAN is typically 20 to 30% too narrow, by our tests."], "values": {"gap_slope_with_pressure_meV_per_GPa": 45.3, "gap_slope_with_log_volume_eV": -3.75, "least_direct_gap_slope_with_log_volume_eV": -3.62, "hydrostatic_bulk_modulus_GPa": 82.8}, "structure": {"cell": {"a": 13.497, "b": 13.243, "c": 8.75, "beta": 100.86}, "sites": [["Ba", "8f", 0.1861, 0.2499, 0.2157], ["Ga", "8f", 0.0762, 0.1239, 0.534], ["Ga", "8f", 0.1301, 0.434, 0.886], ["Si", "8f", 0.0766, 0.3621, 0.5204], ["Si", "8f", 0.1444, 0.0706, 0.9046], ["O", "8f", 0.0447, 0.3676, 0.9917], ["O", "8f", 0.0604, 0.1172, 0.9967], ["O", "8f", 0.1072, 0.2496, 0.4689], ["O", "8f", 0.1159, 0.4308, 0.3894], ["O", "8f", 0.1353, 0.051, 0.3984], ["O", "8f", 0.1376, 0.3838, 0.6951], ["O", "8f", 0.1425, 0.1187, 0.7341], ["O", "8f", 0.2499, 0.1159, 0.0043]], "relaxed_in": "r²SCAN", "starting_structure": "a measured one from the Crystallography Open Database"}, "ground_state": {"method": "r²SCAN", "program": "dft", "energy_above_hull_meV_per_atom": 10, "band_gap_eV": 4.81, "magnetic_order": "none"}, "notes_on_the_results": {"notes": ["With 2% less and more volume (steps of 0.02 in ln V), and the shape and atoms relaxed, the pressure changes by +1.71 and −1.60 GPa, which is a bulk modulus of 82.8 GPa. Each 1% of volume changes a by 0.32%, b by 0.29% and c by 0.39%, and the angles too.", "The r²SCAN gap changes by +73 meV when squeezed and by −78 meV when stretched, so dE/d ln V is −3.75 eV and dE/dP is 45.3 meV per GPa.", "The least direct gap changes by +69 meV when squeezed and by −75 meV when stretched, so its dE/d ln V is −3.62 eV and its dE/dP is 43.7 meV per GPa.", "The remaining notes are on the crystal's structure and ground state.", "The crystal lies 10 meV per atom above another structure of this formula, one built by analogy with a form of BaAl₂Si₂O₈, in space group P2_1/c."]}, "run_times": {"this_property": ["r²SCAN relaxation in a fixed cell, 7 runs (52 atoms, 60 k-points): from 30 s (1 step) to 71 s (5 steps) on 16 vCPUs (AMD EPYC), summing to 6.4 min.", "r²SCAN single point with band energies, 3 runs (52 atoms): from 22 s (12 k-points, bands at 31 k-points) to 32 s (18 k-points, bands at 41 k-points) on 16 vCPUs (AMD EPYC), summing to 82 s.", "Together these used 2.1 vCPU-hours."]}}